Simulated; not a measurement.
{"series": "Core levels after adsorption of the compounds MH3 on Ru(0001), with a full layer of H in fcc hollows", "what_changes": "the central atom M", "about": "These values are gathered from the members' own records, and the series may have further members that aren't given here. A pair of members is compared in the methods that have both. The methods disagree on it if two put it in opposite orders, each by more than any stated margin, and it's otherwise too close to tell if one is within that margin. Signs are counted likewise. A percentage is null where the mean size is within the margin. Agreement between methods doesn't show that they're right.", "quantities": [{"quantity": "shift of the named atom's line from the free molecule's, in eV", "methods_and_checks": ["Plane-wave PAW DFT in VASP 6.6.1, as the difference of total energies with and without a core hole, corrected on a surface for the hole's periodic images. Each functional takes the same structure, which r²SCAN+rVV10 in our DFT code relaxed, mostly from a learned potential's proposal. Each element's binding energies are tied to one measured line, so the functionals' agreement on their size shows little, and it's their changes between members that test them. The runs have a frozen core, and on our test molecules r²SCAN's 2p shifts of Al, Si, P and S were on average 6 to 7% larger than all-electron PySCF's, by up to 0.6 eV, and some metals' were off by as large a share or more. A small shift whose initial- and final-state parts nearly cancel can be off by a larger one. A member with unlike atoms of an element gives the sort that its note names. Unless the quantity names an element, that atom can be of another element from one member to the next, as the one that binds comes first. Outside metals each face has its own zero, its vacuum level, so a change of binding energy between faces includes that of their potentials, and spectra wouldn't show it as it stands. Members can differ in their site and coverage, and their own records have the known errors."], "members": [{"member": "BH3", "note": "1s of B in BH3, bonded to 4 H, and to 3 Ru of the surface; counted from free BH3's B bonded to 3 H; its sort is unchecked against measurements", "r²SCAN": -3.72, "RPBE": -3.9, "PBEsol": -3.76}, {"member": "PH3", "note": "2p3/2 of P in PH3, bonded to 3 H, and to Ru of the surface; counted from free PH3's P bonded to 3 H; its sort is unchecked against measurements", "r²SCAN": -0.93, "RPBE": -1.14, "PBEsol": -1.01}], "agreement": {"margin": 0.1, "all methods": {"on_each_member's_sign": {"agree": 2, "disagree": 0}, "on_each_pair's_order": {"agree": 1, "disagree": 0}}, "RPBE against r²SCAN": {"on_each_member's_sign": {"agree": 2, "disagree": 0}, "on_each_pair's_order": {"agree": 1, "disagree": 0}, "mean_difference": -0.195, "mean_absolute_difference_as_percent_of_the_mean_size": 8.4, "mean_absolute_difference_in_changes_between_members_as_percent_of_their_mean_size": 1.1}, "PBEsol against r²SCAN": {"on_each_member's_sign": {"agree": 2, "disagree": 0}, "on_each_pair's_order": {"agree": 1, "disagree": 0}, "mean_difference": -0.06, "mean_absolute_difference_as_percent_of_the_mean_size": 2.6, "mean_absolute_difference_in_changes_between_members_as_percent_of_their_mean_size": 1.4}}}, {"quantity": "shift from the substrate's own line, of a surface atom that the species has changed, in eV", "methods_and_checks": ["Plane-wave PAW DFT in VASP 6.6.1, as the difference of total energies with and without a core hole, corrected on a surface for the hole's periodic images. Each functional takes the same structure, which r²SCAN+rVV10 in our DFT code relaxed, mostly from a learned potential's proposal. Each element's binding energies are tied to one measured line, so the functionals' agreement on their size shows little, and it's their changes between members that test them. The runs have a frozen core, and on our test molecules r²SCAN's 2p shifts of Al, Si, P and S were on average 6 to 7% larger than all-electron PySCF's, by up to 0.6 eV, and some metals' were off by as large a share or more. A small shift whose initial- and final-state parts nearly cancel can be off by a larger one. A member with unlike atoms of an element gives the sort that its note names. Unless the quantity names an element, that atom can be of another element from one member to the next, as the one that binds comes first. Outside metals each face has its own zero, its vacuum level, so a change of binding energy between faces includes that of their potentials, and spectra wouldn't show it as it stands. Members can differ in their site and coverage, and their own records have the known errors."], "members": [{"member": "BH3", "note": "3d5/2 of surface Ru bonded to 3 H and 9 Ru, and to B of the species; its sort is unchecked against measurements", "r²SCAN": 0.08, "RPBE": 0.08, "PBEsol": 0.04}, {"member": "PH3", "note": "3d5/2 of surface Ru bonded to 3 H and 9 Ru, and to P of the species; its sort is unchecked against measurements", "r²SCAN": 0.02, "RPBE": 0.01, "PBEsol": -0.03}], "agreement": {"margin": 0.1, "all methods": {"on_each_member's_sign": {"agree": 0, "disagree": 0, "too_close_to_tell": 2}, "on_each_pair's_order": {"agree": 0, "disagree": 0, "too_close_to_tell": 1}}, "RPBE against r²SCAN": {"on_each_member's_sign": {"agree": 0, "disagree": 0, "too_close_to_tell": 2}, "on_each_pair's_order": {"agree": 0, "disagree": 0, "too_close_to_tell": 1}, "mean_difference": -0.005, "mean_absolute_difference_as_percent_of_the_mean_size": null, "mean_absolute_difference_in_changes_between_members_as_percent_of_their_mean_size": null}, "PBEsol against r²SCAN": {"on_each_member's_sign": {"agree": 0, "disagree": 0, "too_close_to_tell": 2}, "on_each_pair's_order": {"agree": 0, "disagree": 0, "too_close_to_tell": 1}, "mean_difference": -0.045, "mean_absolute_difference_as_percent_of_the_mean_size": null, "mean_absolute_difference_in_changes_between_members_as_percent_of_their_mean_size": null}}}]}